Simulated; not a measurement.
{"formula": "La3AuIn3Ge2", "space_group": "P-62m", "property": "Bader charges", "method": {"name": "r²SCAN, with Bader's analysis of the density", "program": "our DFT code", "known_error": "In our tests on over 100 crystals, our DFT code's and VASP's mean charges of an element differed by 0.01 e in the median, and by about 0.3 e at most, in perchlorates, where our DFT code's match a calculation with all the electrons."}, "notes": ["A Bader charge is not an oxidation state: in a salt it's usually smaller, and in an alloy it also counts how the atoms share the space.", "Our own script averages the atoms' charges, and gives any maximum of the density on a bond between two like atoms of a non-metal or metalloid to those atoms.", "Electrons between the atoms, as in an electride, count as an atom's unless the density has a maximum there.", "The values leave out spin–orbit coupling."], "structure": {"cell": {"a": 7.651, "c": 4.531}, "sites": [["La", "3f", 0.4097, 0, 0], ["Au", "1a", 0, 0, 0], ["In", "3g", 0.7579, 0, 0.5], ["Ge", "2d", "1/3", "2/3", 0.5]], "relaxed_in": "r²SCAN", "starting_structure": "a calculated one from the Alexandria database"}, "values": {"mean_charges_e": {"La": 1.39, "Au": -1.29, "In": -0.09, "Ge": -1.31}, "mean_basin_volumes_Å3": {"La": 24.0, "Au": 26.5, "In": 24.7, "Ge": 28.5}}, "ground_state": {"method": "r²SCAN", "program": "our DFT code", "energy_above_hull_meV_per_atom": 24, "magnetic_order": "none"}, "run_times": {"this_property": ["Our DFT code, r²SCAN single point with Bader charges (9 atoms, 539 k-points): 49 s on 4 vCPUs (AMD EPYC)."]}}